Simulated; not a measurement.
{"formula": "KEuGeS4", "space_group": "P2_1", "property": "the optical frequencies, with the atoms that move in each", "method": {"name": "lattice dynamics at Γ, starting from the crystal as relaxed in PBE+D3", "program": "our DFT code", "run_in": "PBE+D3", "as_run": ["Our DFT code calculated the vibrations at Γ by perturbation theory in PBE+D3, for the relaxed crystal, in its magnetic order."], "in_general": "The harmonic frequencies at the zone centre of the primitive cell are calculated in the ground state's own method and magnetic order, for a metal or an insulator. They leave out the longitudinal shift, anharmonicity and the rest of the zone, so they can't show that a crystal is stable. Against 15 or more crystals' measurements, r²SCAN's and HSE06's highest frequency was typically 2 or 3% off, more if soft. Our DFT code gives the force constants, or VASP the forces on displaced atoms, from which our own scripts take them. The scripts impose the crystal's symmetry and the acoustic sum rule, and find the modes.", "caveats": ["The ground state's runs didn't search the filling of the open d or f shell, so a state of lower energy, perhaps with a gap, may have been missed."]}, "notes": ["Our DFT code calculated the vibrations at Γ by perturbation theory in PBE+D3, for the relaxed crystal, in its magnetic order."], "structure": {"cell": {"a": 6.618, "b": 6.485, "c": 8.631, "beta": 108.24}, "sites": [["K", "2a", 0.2299, 0, 0.436], ["Eu", "2a", 0.2665, 0.9743, 0.9431], ["Ge", "2a", 0.2796, 0.512, 0.184], ["S", "2a", 0.0763, 0.5594, 0.9273], ["S", "2a", 0.0853, 0.5163, 0.3483], ["S", "2a", 0.4704, 0.2573, 0.7694], ["S", "2a", 0.4895, 0.2356, 0.2175]], "relaxed_in": "PBE+D3", "starting_structure": "a measured one from the Crystallography Open Database"}, "values": {"lowest_optical_vibration_at_Γ_in_cm⁻¹": 65, "highest_vibration_at_Γ_without_the_longitudinal_shift_in_cm⁻¹": 400}, "notes_on_the_results": {"notes": ["Optical vibrations at Γ in cm⁻¹, each with the element that has the largest share of its kinetic energy: 65 (47% Eu), 67 (48% K), 68 (32% K), 70 (54% Eu), 74 (56% Eu), 77 (64% K), 80 (37% Eu), 91 (37% K), 98 (53% K), 105 (30% K), 107 (38% Eu), 116 (65% S), 117 (67% S), 121 (37% S), 126 (38% Eu), 130 (39% K), 131 (58% K), 137 (58% S), 138 (92% S), 161 (88% S), 170 (92% S), 175 (85% S), 182 (90% S), 187 (89% S), 196 (92% S), 210 (91% S), 213 (83% S), 215 (82% S), 220 (86% S), 226 (92% S), 230 (93% S), 356 (70% S), 356 (73% S), 357 (95% S), 359 (97% S), 377 (68% S), 379 (71% S), 397 (67% S), 400 (67% S).", "Each element's frequency in cm⁻¹, if one of its atoms moved in every primitive cell, all in step, with the other atoms held, as a root mean square over sites and directions: K 100, Eu 100, Ge 236 and S 237. The root mean square of all the frequencies at Γ, with the three acoustic ones as zero, is 207 cm⁻¹."]}, "run_times": {"this_calculation": ["Our DFT code, PBE+D3 DFPT Γ-point phonons with their ground state (14 atoms, 240 k-points, spin-polarised): 86 min on 16 vCPUs (AMD EPYC)."]}}